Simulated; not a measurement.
{"formula": "CaLa3Co2O8", "space_group": "Cm", "property": "infrared spectrum", "method": {"name": "r²SCAN+U (U = 2.3 eV on Co), from the harmonic vibrations at Γ and the Born charges, with those charges from Berry phases, and with the electronic permittivity in HSE06", "program": "dft", "known_error": "In our tests of r²SCAN on 200 measured infrared and Raman lines of 41 crystals, half of the frequencies were within 1.6% and nine in ten within 7%, soft ones worst, but no intensity was compared with a measurement; none of those tests was on a magnet."}, "notes": ["In our tests HSE06's electronic permittivity was 5% below the measured one in MnO, and 7 to 25% below PBEsol+U's in four oxides.", "By symmetry, the optical modes are 24A′ + 15A″, seen in both Raman and infrared spectra.", "Only a few kinds of bond are examined in naming a mode's motion, so it may also stretch others.", "The lines are at their harmonic, transverse frequencies. Stability away from Γ wasn't calculated. Intensities are areas, averaged over directions and for a mole of the formula as it's written. A relative one has the largest as 100. Brackets give the direction of the field that is absorbed. Only the main shares of the kinetic energy are given.", "The remaining notes are on the crystal's structure and ground state.", "In our tests on oxides, the gap in r²SCAN with a U missed measured ones by 0.5 eV on average, and was about as often too wide as too narrow.", "r²SCAN+U can choose the wrong magnetic order, or give one to a crystal that really has none.", "With a U, an order of the d orbitals can distort a crystal far more than it really does."], "values": {"infrared_active_lines": 39, "strongest_line_cm-1": 258, "its_intensity_km_per_mol": 2798, "total_intensity_km_per_mol": 11617, "highest_polar_longitudinal_frequency_cm-1": 711, "lines": [{"frequency_cm-1": 66, "symmetry": "A″ (∥ b)", "relative_intensity": 3, "raman_active": true, "kinetic_energy": "Ca 41%, O 30%, La 28%"}, {"frequency_cm-1": 94, "symmetry": "A″ (∥ b)", "relative_intensity": 0, "raman_active": true, "kinetic_energy": "La 60%, O 25%"}, {"frequency_cm-1": 100, "symmetry": "A″ (∥ b)", "relative_intensity": 14, "raman_active": true, "kinetic_energy": "La 63%, O 30%"}, {"frequency_cm-1": 117, "symmetry": "A′ (⊥ b)", "relative_intensity": 0, "raman_active": true, "kinetic_energy": "La 96%"}, {"frequency_cm-1": 125, "symmetry": "A″ (∥ b)", "relative_intensity": 36, "raman_active": true, "kinetic_energy": "O 48%, La 41%"}, {"frequency_cm-1": 125, "symmetry": "A′ (⊥ b)", "relative_intensity": 2, "raman_active": true, "kinetic_energy": "La 84%"}, {"frequency_cm-1": 142, "symmetry": "A′ (⊥ b)", "relative_intensity": 0, "raman_active": true, "kinetic_energy": "La 91%"}, {"frequency_cm-1": 145, "symmetry": "A″ (∥ b)", "relative_intensity": 2, "raman_active": true, "kinetic_energy": "O 83%"}, {"frequency_cm-1": 162, "symmetry": "A′ (⊥ b)", "relative_intensity": 5, "raman_active": true, "kinetic_energy": "Co 38%, La 27%, O 23%"}, {"frequency_cm-1": 167, "symmetry": "A′ (⊥ b)", "relative_intensity": 16, "raman_active": true, "kinetic_energy": "O 52%, La 25%, Co 23%"}, {"frequency_cm-1": 172, "symmetry": "A′ (⊥ b)", "relative_intensity": 0, "raman_active": true, "kinetic_energy": "La 62%, O 18%"}, {"frequency_cm-1": 181, "symmetry": "A′ (⊥ b)", "relative_intensity": 4, "raman_active": true, "kinetic_energy": "Ca 51%, Co 20%, La 18%"}, {"frequency_cm-1": 185, "symmetry": "A″ (∥ b)", "relative_intensity": 2, "raman_active": true, "kinetic_energy": "O 82%"}, {"frequency_cm-1": 194, "symmetry": "A′ (⊥ b)", "relative_intensity": 0, "raman_active": true, "kinetic_energy": "Co 89%"}, {"frequency_cm-1": 201, "symmetry": "A′ (⊥ b)", "relative_intensity": 7, "raman_active": true, "kinetic_energy": "Ca 42%, O 32%, Co 20%"}, {"frequency_cm-1": 206, "symmetry": "A″ (∥ b)", "relative_intensity": 0, "raman_active": true, "kinetic_energy": "O 63%, Co 24%"}, {"frequency_cm-1": 220, "symmetry": "A″ (∥ b)", "relative_intensity": 0, "raman_active": true, "kinetic_energy": "O 73%"}, {"frequency_cm-1": 228, "symmetry": "A″ (∥ b)", "relative_intensity": 3, "raman_active": true, "kinetic_energy": "O 85%"}, {"frequency_cm-1": 246, "symmetry": "A′ (⊥ b)", "relative_intensity": 10, "raman_active": true, "kinetic_energy": "Ca 48%, La 35%"}, {"frequency_cm-1": 251, "symmetry": "A′ (⊥ b)", "relative_intensity": 41, "raman_active": true, "kinetic_energy": "O 84%"}, {"frequency_cm-1": 258, "symmetry": "A′ (⊥ b)", "relative_intensity": 100, "raman_active": true, "kinetic_energy": "O 78%"}, {"frequency_cm-1": 276, "symmetry": "A′ (⊥ b)", "relative_intensity": 3, "raman_active": true, "kinetic_energy": "O 94%"}, {"frequency_cm-1": 284, "symmetry": "A″ (∥ b)", "relative_intensity": 0, "raman_active": true, "kinetic_energy": "O 94%"}, {"frequency_cm-1": 308, "symmetry": "A′ (⊥ b)", "relative_intensity": 0, "raman_active": true, "kinetic_energy": "O 75%, Co 23%"}, {"frequency_cm-1": 315, "symmetry": "A′ (⊥ b)", "relative_intensity": 11, "raman_active": true, "kinetic_energy": "O 76%, Co 22%"}, {"frequency_cm-1": 334, "symmetry": "A″ (∥ b)", "relative_intensity": 3, "raman_active": true, "kinetic_energy": "O 88%"}, {"frequency_cm-1": 338, "symmetry": "A″ (∥ b)", "relative_intensity": 14, "raman_active": true, "kinetic_energy": "O 55%, Co 39%"}, {"frequency_cm-1": 353, "symmetry": "A′ (⊥ b)", "relative_intensity": 20, "raman_active": true, "kinetic_energy": "O 72%, Co 23%"}, {"frequency_cm-1": 361, "symmetry": "A′ (⊥ b)", "relative_intensity": 4, "raman_active": true, "kinetic_energy": "O 95%"}, {"frequency_cm-1": 381, "symmetry": "A″ (∥ b)", "relative_intensity": 11, "raman_active": true, "kinetic_energy": "Co 56%, O 43%"}, {"frequency_cm-1": 392, "symmetry": "A′ (⊥ b)", "relative_intensity": 2, "raman_active": true, "kinetic_energy": "O 93%", "motion": "stretches Co–O"}, {"frequency_cm-1": 408, "symmetry": "A′ (⊥ b)", "relative_intensity": 8, "raman_active": true, "kinetic_energy": "O 59%, Co 39%"}, {"frequency_cm-1": 426, "symmetry": "A′ (⊥ b)", "relative_intensity": 1, "raman_active": true, "kinetic_energy": "O 97%"}, {"frequency_cm-1": 482, "symmetry": "A′ (⊥ b)", "relative_intensity": 5, "raman_active": true, "kinetic_energy": "O 99%"}, {"frequency_cm-1": 504, "symmetry": "A′ (⊥ b)", "relative_intensity": 11, "raman_active": true, "kinetic_energy": "O 98%"}, {"frequency_cm-1": 506, "symmetry": "A″ (∥ b)", "relative_intensity": 0, "raman_active": true, "kinetic_energy": "O 100%", "motion": "stretches Co–O"}, {"frequency_cm-1": 572, "symmetry": "A′ (⊥ b)", "relative_intensity": 1, "raman_active": true, "kinetic_energy": "O 100%", "motion": "stretches Co–O"}, {"frequency_cm-1": 655, "symmetry": "A″ (∥ b)", "relative_intensity": 38, "raman_active": true, "kinetic_energy": "O 83%, Co 17%", "motion": "stretches Co–O"}, {"frequency_cm-1": 665, "symmetry": "A′ (⊥ b)", "relative_intensity": 34, "raman_active": true, "kinetic_energy": "O 86%", "motion": "stretches Co–O"}]}, "structure": {"cell": {"a": 12.599, "b": 5.347, "c": 5.493, "beta": 90.51}, "sites": [["Ca", "2a", 0, 0, 0], ["La", "2a", 0.2161, 0, 0.4985], ["La", "2a", 0.4979, 0, 0.4685], ["La", "2a", 0.7189, 0, 0.975], ["Co", "2a", 0.3629, 0, 0.9847], ["Co", "2a", 0.8639, 0, 0.4853], ["O", "2a", 0.0363, 0, 0.4276], ["O", "2a", 0.1846, 0, 0.9358], ["O", "2a", 0.5344, 0, 0.029], ["O", "2a", 0.6807, 0, 0.5301], ["O", "4b", 0.3464, 0.2541, 0.2421], ["O", "4b", 0.372, 0.2561, 0.7305]], "relaxed_in": "r²SCAN+U (U = 2.3 eV on Co)", "starting_structure": "a calculated one from the Materials Project"}, "ground_state": {"method": "r²SCAN+U", "program": "dft", "energy_above_hull_meV_per_atom": 11, "magnetic_order": "antiferromagnetic"}, "notes_on_the_results": {"notes": ["The Born charges, as means over directions and each element's atoms, are 2.50 for Ca, 4.14 for La, 2.42 for Co and −2.47 for O. A line's dipole needn't follow from the mean Born charges, since their principal values run from 1.90 to 2.99 for Co and from −3.56 to −1.63 for O.", "The remaining notes are on the crystal's structure and ground state.", "The crystal's relaxation began in space group Amm2 with 14 atoms in the primitive cell, and didn't keep that symmetry."]}, "run_times": {"this_property": ["r²SCAN+U finite-difference Γ-point phonons with their ground state (28 atoms, 100 k-points, spin-polarised): 84 min on 16 vCPUs (Intel Xeon).", "r²SCAN+U single point with Berry-phase polarisation, 53 runs (28 atoms, 147 k-points, spin-polarised): 55 s to 5.9 min each on 16 vCPUs, summing to 2.6 h.", "HSE06 single point (28 atoms, 24 k-points, spin-polarised): 13 min on 16 vCPUs (AMD EPYC).", "HSE06 DFPT permittivity and Born charges with their ground state (28 atoms, 24 k-points, further k-points of its own for the field's response, spin-polarised): 71 min on 32 vCPUs (Intel Xeon).", "Together these used 105 vCPU-hours."]}}